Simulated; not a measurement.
{"formula": "AcRuIrGe2", "space_group": "I-4m2", "property": "electric field gradients and quadrupole couplings", "method": {"name": "r²SCAN", "program": "dft", "known_error": "These runs use's own PAW data, which differ from the ground state's."}, "notes": ["The gradients are for atoms at rest. Vzz is the tensor's principal value of largest size. A coupling is the size of eQVzz/h, for the isotope's tabulated quadrupole moment Q (Stone, IAEA, INDC(NDS)-0833, 2021).", "Spin–orbit coupling is left out, which can move the gradients at and beside Ir. In our tests it moved some heavy elements' by next to nothing, and Bi's in Bi₂Se₃ by over half.", "We haven't compared a gradient at Ac with measurement, so the known error doesn't cover it."], "caution": "Some of these results are doubtful; see the notes after them.", "values": {"sites": {"Ac": {"Vzz_1e21_V_per_m2": -31.6, "asymmetry": 0.0}, "Ru": {"Vzz_1e21_V_per_m2": -1.29, "asymmetry": 0.0, "isotope": "101Ru", "quadrupole_coupling_size_MHz": 14.3, "highest_NQR_line_MHz": 4.29}, "Ir": {"Vzz_1e21_V_per_m2": 6.52, "asymmetry": 0.0, "Vzz_axis": "along c", "isotope": "191Ir", "quadrupole_coupling_size_MHz": 129, "highest_NQR_line_MHz": 64.3}, "Ge": {"Vzz_1e21_V_per_m2": 7.02, "asymmetry": 0.33, "isotope": "73Ge", "quadrupole_coupling_size_MHz": 33.3, "highest_NQR_line_MHz": 5.5}}}, "structure": {"cell": {"a": 4.3, "c": 10.693}, "sites": [["Ac", "2a", 0, 0, 0], ["Ru", "2c", 0, 0.5, 0.25], ["Ir", "2d", 0, 0.5, 0.75], ["Ge", "4e", 0, 0, 0.3624]], "relaxed_in": "r²SCAN", "starting_structure": "a calculated one from the Alexandria database"}, "ground_state": {"method": "r²SCAN", "program": "dft", "energy_above_hull_meV_per_atom": 0, "magnetic_order": "none"}, "notes_on_the_results": {"notes": ["By Löwdin's projections in the DFT code, Ir's d orbitals hold 8.05 electrons, and dxy + dx²−y² − (dxz + dyz)/2 − dz² is −0.16, with z along the axis of Vzz. These counts move charge from anions to cations, so they compare only between sites with like neighbours, and to about 0.03 electron. A positive imbalance makes Vzz more positive, but uneven p orbitals, which aren't counted, often outweigh it.", "The gradient at Ir is less sure than the known error says.", "At Ac, Ru and Ge, a coarser mesh of k-points may change the gradient by up to a quarter, or by 0.04 × 10²¹ V/m² where it is small."]}, "run_times": {"this_property": ["r²SCAN single point with electric field gradients (5 atoms, 4,000 k-points): 25 s on 4 vCPUs (Intel Xeon).", "r²SCAN single point with electric field gradients on a coarser k-mesh as a check (5 atoms, 1,944 k-points): 26 s on 4 vCPUs (Intel Xeon).", "r²SCAN single point (5 atoms, 864 k-points): 49 s on 4 vCPUs (Intel Xeon).", "Together these used 6.7 vCPU-minutes."]}}